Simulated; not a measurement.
{"formula": "YScZn17", "space_group": "R3m", "property": "plasma frequency and Fermi velocity", "method": {"name": "r²SCAN", "program": "The DFT code and BoltzTraP2 26.3.1", "known_error": "In our tests on 28 metals, its plasma frequencies missed the measured ones by 13% in the median and were mostly too high, most of all in the magnets Fe and FeSn, at 1.7 and 2.6 times the measured."}, "notes": ["BoltzTraP2 interpolated the bands from 552 irreducible k-points. The sums over the Fermi surface are at 300 K, without spin–orbit coupling. The plasma frequency is Drude's, unscreened. All electrons are taken to have one mean free path λ, which isn't calculated. Correlations that make electrons heavier are left out."], "values": {"plasma_frequency_eV": 4.2, "rms_fermi_velocity_1e5_m_per_s": 6.95, "resistivity_times_mean_free_path_1e-16_ohm_m2": 20.2, "lowest_plasma_frequency_eV": 4.16, "highest_plasma_frequency_eV": 4.3, "resistivity_times_mean_free_path_along_best_axis_1e-16_ohm_m2": 20.0, "resistivity_times_mean_free_path_along_worst_axis_1e-16_ohm_m2": 20.3}, "structure": {"cell": {"a": 8.794, "c": 12.912}, "sites": [["Y", "3a", 0, 0, 0], ["Sc", "3a", 0, 0, 0.3323], ["Zn", "3a", 0, 0, 0.5623], ["Zn", "3a", 0, 0, 0.762], ["Zn", "9b", 0.1644, 0.8356, 0.1503], ["Zn", "9b", 0.1684, 0.8316, 0.4993], ["Zn", "9b", 0.1737, 0.8263, 0.8456], ["Zn", "18c", 0.036, 0.3667, 0.3316]], "relaxed_in": "r²SCAN", "starting_structure": "a calculated one from the Alexandria database"}, "ground_state": {"method": "r²SCAN", "program": "dft", "energy_above_hull_meV_per_atom": 2, "magnetic_order": "none"}, "notes_on_the_results": {"notes": ["The plasma frequency is 4.16 eV in the ab plane and 4.30 along c, with a root mean square of 4.20. On their own k-mesh, these sums have 0.21 states per eV and atom at the Fermi level.", "The resistivity times λ is 20.3 × 10⁻¹⁶ Ω m² in the ab plane and 20.0 along c, with a harmonic mean of 20.2."]}, "run_times": {"this_property": ["r²SCAN single point with band energies, 7 runs (19 atoms, 175 k-points): from 16 s (bands at 44 k-points) to 97 s (bands at 320 k-points) on 16 vCPUs (AMD EPYC), summing to 7.1 min.", "BoltzTraP2, band interpolation and Boltzmann transport, 4 runs (19 atoms, 6 bands): from 4 s (44 irreducible k-points) to 7 s (552 irreducible k-points) on 4 vCPUs (Intel Xeon), summing to 23 s.", "Together these used 1.9 vCPU-hours."]}}